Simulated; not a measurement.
{"formula": "CaTiOsO6", "space_group": "C2", "property": "effective masses", "method": {"name": "r²SCAN without spin–orbit coupling or phonons, as the bare bands' conductivity masses, averaged over each edge's carriers at 300 K", "program": "The DFT code and BoltzTraP2 26.3.1"}, "notes": ["A carrier's mass is the harmonic mean over directions.", "The distance to the next band is the least at one k-point, among the states within 0.1 eV of the edge.", "Spin–orbit coupling on its heavy atoms can change the masses markedly.", "The moments are held in their order, which a real crystal may have lost at 300 K. Another order, even of nearly the same energy, can halve or double a heavy mass.", "Values are capped at 50 mₑ. A heavier mass is only rough, and the interpolation's noise can make it far too light.", "The remaining notes are on the crystal's structure and ground state.", "The magnetic orders were compared without spin–orbit coupling, which is strong on Os, and can change which is lowest.", "r²SCAN can choose the wrong magnetic order, or give one to a crystal that really has none."], "caution": "Some of these results are doubtful; see the notes after them.", "structure": {"cell": {"a": 11.178, "b": 8.794, "c": 5.172, "beta": 116.77}, "sites": [["Ca", "2a", 0, 0, 0], ["Ca", "2b", 0, 0.4749, 0.5], ["Ti", "4c", 0.2384, 0.815, 0.7552], ["Os", "4c", 0.2431, 0.6545, 0.2538], ["O", "4c", 0.1366, 0.6651, 0.8242], ["O", "4c", 0.1403, 0.8022, 0.3181], ["O", "4c", 0.1455, 0.4859, 0.275], ["O", "4c", 0.1461, 0.9892, 0.7821], ["O", "4c", 0.1466, 0.2912, 0.8278], ["O", "4c", 0.1499, 0.1706, 0.3363]], "relaxed_in": "r²SCAN", "starting_structure": "a calculated one, made by putting other elements into a structure from the Materials Project or the Crystallography Open Database and relaxing it with the learned potential PET-OMat"}, "values": {"electron_mass_mₑ": 13, "electron_masses_by_direction_mₑ": {"at 11° from the normal to the ab plane": 11, "along b": 11, "at 11° from a": 25}, "electron_density_of_states_mass_mₑ": 8.5, "effective_density_of_conduction_states_at_300_K_per_cm3": 6.2e+20, "distance_to_the_next_conduction_band_of_its_spin_eV": 0.01, "hole_mass_mₑ": 48, "hole_masses_by_direction_mₑ": {"at 13° from the normal to the ab plane": 27, "at 13° from a": "over 50", "along b": "over 50"}, "hole_density_of_states_mass_mₑ": 19, "effective_density_of_valence_states_at_300_K_per_cm3": 2.1e+21, "distance_to_the_next_valence_band_of_its_spin_eV": 0.01}, "ground_state": {"method": "r²SCAN", "program": "dft", "energy_above_hull_meV_per_atom": 42, "magnetic_order": "antiferromagnetic"}, "notes_on_the_results": {"notes": ["Holes: 27.0 mₑ at 13° from the normal to the ab plane, 66 at 13° from a and 99 along b, with a harmonic mean of 48.2. Their density-of-states mass, with all bands and valleys, is 19.3 mₑ. At the edge's own wavevector, the next band of its spin lies 0.17 eV lower. Among the states within 0.1 eV of the edge, that vertical distance falls to about 0.01 eV.", "The gap of these bands, 0.33 eV, is well under HSE06's, 1.48, but HSE06 can overstate the gaps of such compounds, so either may be the nearer.", "The real crystal may be a metal, without these band edges.", "The magnetic cell is twice as large as the crystal's primitive cell. That folds the bands, so the next band can be the same one, brought from another wavevector.", "The remaining notes are on the crystal's structure and ground state.", "The crystal's relaxation began in space group P312 with 9 atoms in the primitive cell, and didn't keep that symmetry.", "Against the structure on which the magnetic orders were first compared, the lowest one's relaxation strains the crystal by up to 1.4% and shifts atoms by up to 0.15 Å.", "The ground state's band edges weren't searched for again with spin–orbit coupling, so its gap with that may be too wide.", "Without a U, the gap in r²SCAN of a compound with moments on an open d shell can be several times too narrow."], "on_the_method": {"known_error": "We have no test on magnets or on bands as narrow as its electrons' and holes', whose masses depend strongly on the functional, and whose real carriers often hop as small polarons."}}, "run_times": {"this_property": ["r²SCAN single point with band energies, 5 runs (36 atoms, 384 k-points, spin-polarised): from 4.5 min (bands at 42 k-points) to 13 min (bands at 320 k-points) on 16 vCPUs (Intel Xeon), summing to 41 min.", "BoltzTraP2, band interpolation and Boltzmann transport (36 atoms, 12 bands, 191 irreducible k-points): 4 s on 4 vCPUs (AMD EPYC).", "Together these used 11 vCPU-hours."]}}